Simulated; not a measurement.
{"formula": "C18H22CuN4O8", "space_group": "P-1", "property": "effective masses", "method": {"name": "r²SCAN+rVV10 without spin–orbit coupling or phonons, as the bare bands' conductivity masses, averaged over each edge's carriers at 300 K", "program": "The DFT code and BoltzTraP2 26.3.1"}, "notes": ["A carrier's mass is the harmonic mean over directions.", "The distance to the next band is the least at one k-point, among the states within 0.1 eV of the edge.", "A density-of-states mass is that of one band with both spins which would hold as many carriers.", "The moments are held in their order, which a real crystal may have lost at 300 K. Another order, even of nearly the same energy, can halve or double a heavy mass.", "Values are capped at 50 mₑ. A heavier mass is only rough, and the interpolation's noise can make it far too light.", "Coordinates of k are in the reciprocal axes of the conventional cell.", "The remaining notes are on the crystal's structure and ground state.", "r²SCAN binds monovalent Cu in oxides too weakly against divalent Cu and the metal, by about 0.1 eV for each Cu atom in our test against measurement. So it makes Cu₂O unstable against CuO and Cu, though the real one is stable.", "Without a U, the gap in r²SCAN+rVV10 of a compound with moments on an open d shell can be several times too narrow.", "r²SCAN+rVV10 can choose the wrong magnetic order, or give one to a crystal that really has none."], "caution": "Some of these results are doubtful; see the notes after them.", "values": {"electron_mass_mₑ": 35, "electron_masses_by_direction_mₑ": {"at 10° from [1−10]": 13, "at 15° from [110]": "over 50", "normal to the ab plane": "over 50"}, "electron_density_of_states_mass_mₑ": 9.0, "effective_density_of_conduction_states_at_300_K_per_cm3": 6.8e+20, "conduction_bottom_at": "zone-boundary point k = (0, 0.5, −0.5)", "distance_to_the_next_conduction_band_of_its_spin_eV": 0.32, "distance_to_the_conduction_bottom_of_the_other_spin_eV": 0.34, "hole_mass_mₑ": 11, "hole_masses_by_direction_mₑ": {"at 4° from [1−10]": 4.0, "at 23° from [110]": "over 50", "at 9° from the normal to the ab plane": "over 50"}, "hole_density_of_states_mass_mₑ": 6.5, "effective_density_of_valence_states_at_300_K_per_cm3": 4.2e+20, "valence_top_at": "zone-boundary point k = (0.5, −0.5, 0)", "distance_to_the_next_valence_band_of_its_spin_eV": 0.83, "distance_to_the_valence_top_of_the_other_spin_eV": 0.66}, "structure": {"cell": {"a": 5.208, "b": 7.969, "c": 12.094, "alpha": 104.89, "beta": 93.92, "gamma": 108.74}, "sites": [["N", "2i", 0.0527, 0.8406, 0.0901], ["N", "2i", 0.4822, 0.7216, 0.5685], ["H", "2i", 0.1166, 0.1414, 0.3411], ["H", "2i", 0.1989, 0.1147, 0.7898], ["H", "2i", 0.2052, 0.5039, 0.2384], ["H", "2i", 0.2182, 0.3859, 0.3842], ["H", "2i", 0.2253, 0.8724, 0.5493], ["H", "2i", 0.3145, 0.6032, 0.5637], ["H", "2i", 0.352, 0.895, 0.6957], ["H", "2i", 0.3497, 0.2691, 0.2659], ["H", "2i", 0.4146, 0.5561, 0.0655], ["H", "2i", 0.4268, -0.0098, 0.3886], ["H", "2i", 0.4561, 0.2838, 0.5132], ["Cu", "1a", 0, 0, 0], ["C", "2i", 0.0104, 0.3082, 0.7613], ["C", "2i", 0.0618, 0.1883, 0.8181], ["C", "2i", 0.1413, 0.3352, 0.6566], ["C", "2i", 0.1644, 0.5992, 0.1966], ["C", "2i", 0.2219, 0.7514, 0.0493], ["C", "2i", 0.2818, 0.6291, 0.1006], ["C", "2i", 0.2853, 0.2695, 0.3499], ["C", "2i", 0.3303, 0.7921, 0.9432], ["C", "2i", 0.402, 0.8861, 0.6087], ["O", "2i", 0.0736, 0.4376, 0.6059], ["O", "2i", 0.2286, 0.8947, 0.9014], ["O", "2i", 0.3045, 0.2506, 0.6278], ["O", "2i", 0.5039, 0.729, 0.9038]], "relaxed_in": "r²SCAN+rVV10", "starting_structure": "a measured one from the Crystallography Open Database"}, "ground_state": {"method": "r²SCAN+rVV10", "program": "dft", "energy_above_hull_meV_per_atom": 170, "magnetic_order": "ferromagnetic", "kind_of_order_is_decided_in_this_method": false}, "notes_on_the_results": {"notes": ["Electrons, whose edge lies at the zone-boundary point k = (0, 0.5, −0.5): 13.4 mₑ at 10° from [1−10], 99 at 15° from [110] and 5000 normal to the ab plane, with a harmonic mean of 35.4. Their density-of-states mass, that of one band with both spins which would hold as many carriers as all their valleys do, is 9.04 mₑ. At the edge's own wavevector, the next band of its spin lies 0.64 eV higher. Among the states within 0.1 eV of the edge, that vertical distance falls to about 0.32 eV. The other spin's edge lies about 0.34 eV higher.", "Holes, whose edge lies at the zone-boundary point k = (0.5, −0.5, 0): 3.97 mₑ at 4° from [1−10], 61 at 23° from [110] and 330 at 9° from the normal to the ab plane, with a harmonic mean of 11.1. Their density-of-states mass, that of one band with both spins which would hold as many carriers as all their valleys do, is 6.54 mₑ. At the edge's own wavevector, the next band of its spin lies 0.90 eV lower. Among the states within 0.1 eV of the edge, that vertical distance falls to about 0.83 eV. The other spin's edge lies about 0.66 eV lower.", "HSE06 puts the conduction bottom at Γ, so the electrons' masses may differ from these.", "The gap of these bands, 1.79 eV, is well under HSE06's, 3.70, but HSE06 can overstate the gaps of such compounds, so either may be the nearer.", "The remaining notes are on the crystal's structure and ground state.", "Its volume ends 7% smaller than in the measured structure from which it began. The calculation leaves out thermal and zero-point expansion.", "The magnetic order is undecided, since the lowest states are too close to rank with confidence.", "The gap depends on the order: in r²SCAN+rVV10 and on the same k-points, another state, with opposed spins and no net moment, has a gap that is 0.08 eV wider."], "on_the_method": {"known_error": "We have no test on magnets or on crystals of molecules or on bands as narrow as its electrons' and holes', whose masses depend strongly on the functional, and whose real carriers often hop as small polarons."}}, "run_times": {"this_property": ["r²SCAN+rVV10 single point with band energies, 4 runs (53 atoms, 120 k-points, spin-polarised): from 44 s (bands at 71 k-points) to 2.7 min (bands at 320 k-points) on 16 vCPUs, summing to 6.8 min.", "BoltzTraP2, band interpolation and Boltzmann transport (53 atoms, 4 bands, 343 irreducible k-points): 4 s on 4 vCPUs (AMD EPYC).", "Together these used 1.8 vCPU-hours."]}}